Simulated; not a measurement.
{"material": "HfO2 with Mg on 6.25% of the cation sites and compensating vacancies on 3.12% of the O sites, as a (001) film at -2% biaxial strain", "series": ["HfO2 with n Mg on cation sites and n anion vacancies, in a cell of 32 formula units, as a (001) film at -2% strain: the number n changes", "Fluorite oxides with 2 Mg on cation sites and 2 anion vacancies, in a cell of 32 formula units, as a (001) film at -2% strain: the host changes", "HfO2 with 2 X on cation sites and 2 anion vacancies, in a cell of 32 formula units, as a (001) film at -2% strain: the element X changes", "HfO2 with 2 Mg on cation sites and 2 anion vacancies, in a cell of 32 formula units, as a (001) film: the strain changes"], "method": "Plane-wave PAW DFT in our DFT code, with static nuclei, in a neutral periodic cell of 32 formula units, Hf30Mg2O62. Structures were searched with the learned potential PET-MAD, which also proposed the steps, and relaxed on r²SCAN+rVV10's forces at the k-point (¼, ¼, ¼). Values in r²SCAN, PBEsol and LDA are each relaxed again in that functional, on its own lattice, and HSE06's are single points on the r²SCAN+rVV10 structures. Energies, gaps and charges are taken on four k-points that include Γ, after a search for lower electronic states, which also tries spin in the main method, and in the others if the gap is narrow. A gap is between the last filled and the first empty level there, a defect's included. The smooth cutoff is centred at 570 eV, or 510 eV in HSE06. The film is a bulk cell with no surfaces, whose plane is held at this strain from the same composition's stress-free polar phase (positive is tensile). It can stretch and shear out of that plane. The polar phase's long axis is a, its polar and spacer layers alternate along b, and its polar axis is c. Space groups are those of the pure oxides. The starting state was tested for a plateau by relaxing its atoms further, towards 0.001 eV/Å, and then its cell if they moved, and any fall of over 0.5 meV per formula unit was kept. The reversed states and any minimum on a route weren't tested so. The cations are in one fixed quasi-random arrangement. Coordinations are Hoppe's effective ones, with their weighted bond lengths. The dopants' and vacancies' sites aren't searched again in the reversed state, so it can differ in energy. Uniform reversal is a climbing elastic band on which the rows of anions along c are held in step, as is the ions' net shift along a and b. The atoms are otherwise free. A barrier is its top over the starting state. That top wasn't tested for a second unstable direction, so a lower way may lie beside it. The polarisation is half the charge that a reversal moves along c, by Berry phases. Those phases, and the images' and the reversed state's energies, are at (¼, ¼, ¼). The steepest slope is the field along c at which the band's own path would run downhill throughout. Nothing is relaxed in a field, so it only estimates the intrinsic coercive field. Real films switch by nuclei and moving walls, at lower fields. The free path holds no atoms, and its barrier depends on the cell's size. It was searched with PET-MAD, on which its way between the saddles rests. The other methods have only the saddle that is highest in the main one.", "known_errors": ["The checks against measurements give mean differences, for r²SCAN+rVV10 unless another method is named. Our marks were set beforehand. A value's is in brackets, and changes between compositions or stresses have to be within 50% of their size, with 80% going the right way.", "The polarisation by the tetragonal route, against spontaneous ones inferred from Y-doped HfO2 films: 12% off on 3 values (mark 20%). This met our marks.", "That polarisation, against √3 times the remanent one of (111) HfO2 films with Ce, Y or Zr: 2.1 times as large on 5 values (mark 20%); the changes are 46% off; 2 of 2 go the right way. This missed our marks. A remanent value counts only the part of a film that is polar and switches.", "The steepest slope of a uniform reversal's energy against its polarisation, on the route where it's least, against the coercive fields along c of (111) HfO2 films with Ce, Y or Zr: 7.7 times as large on 5 values (mark 50%). This missed our marks. Films switch by nuclei and moving walls.", "Barriers have no measured values. Other dopants weren't checked, nor the effects of vacancies or strain.", "VASP's r²SCAN+rVV10 differs by 4% on 22 barriers (of 74 meV per formula unit on average).", "In undoped crystals, on 24 barriers (of 106 meV per formula unit on average), the differences from the RPA are 5% for r²SCAN+rVV10, 7% for r²SCAN, 5% for PBEsol, 9% for LDA and 12% for HSE06.", "The free path is searched twice, the second time harder, and the lower sound one is kept. ", "Our DFT code warns that the Berry phases' mesh is coarse, but 2×2×4 k-points changed 15 polarisations by 0.3% at most.", "Another quasi-random arrangement of the dopants changed 48 uniform barriers by 11% on average, and 37 meV per formula unit at most."], "starting_state": {"r²SCAN+rVV10": {"a_b_c_A": [5.1, 4.923, 5.124], "angles_deg": [90.6, 90.3, 90.0], "volume_per_cation_site_A3": 32.16, "by_element": {"Mg": {"coordination": 5.3, "bond_A": 2.055, "bader_charge_e": 1.76}, "Hf": {"coordination": 6.7, "bond_A": 2.11, "bader_charge_e": 2.72}, "O": {"coordination": 3.4, "bond_A": 2.106, "bader_charge_e": -1.37}}, "mean_anion_shifts_from_fluorite_A": {"tetragonal_along_a": 0.298, "polar_along_c": 0.254, "antipolar_along_c": 0.263}, "mean_stress_in_the_plane_GPa": -9.7}, "gap_eV": {"r²SCAN+rVV10": 4.36, "HSE06": 5.5}}, "uniform_reversal": {"by the tetragonal structure": {"motion": "The threefold oxygens go back through their fluorite sites, and the same layers end polar.", "barrier_meV_per_formula_unit": {"r²SCAN+rVV10": 47.9, "r²SCAN": 49.5, "PBEsol": 43.3, "LDA": 39.2, "HSE06": 42.8}, "polarisation_uC_per_cm2": {"r²SCAN+rVV10": 50.9, "r²SCAN": 50.1, "PBEsol": 51.3, "LDA": 52.2}, "steepest_slope_as_a_field_there_and_back_MV_per_cm": {"r²SCAN+rVV10": [14.8, 13.1], "r²SCAN": [15.0, 13.1], "PBEsol": [14.5, 12.1], "LDA": [13.6, 11.5]}, "reversed_state's_energy_meV_per_formula_unit": {"r²SCAN+rVV10": 8.5, "r²SCAN": 7.5, "PBEsol": 7.3, "LDA": 9.0}, "r²SCAN+rVV10": {"tetragonal_minimum": "a distorted one, in which only 49% of the Hf and Zr that could have eight bonds keep them", "anions'_mean_travel_against_the_cations_A": 0.519, "effective_charge_of_an_anion_over_that_travel_e": -2.03, "images": {"charge_switched_uC_per_cm2": [0.0, 5.2, 11.0, 17.1, 24.0, 34.4, 44.3, 54.0, 65.1, 74.5, 86.7, 95.3, 101.8], "energy_meV_per_formula_unit": [0.0, 8.1, 25.3, 39.4, 44.7, 34.2, 23.3, 31.4, 44.3, 47.9, 39.8, 19.3, 8.5], "largest_force_left_eV_per_A": 0.03}}, "top": {"r²SCAN+rVV10": {"a_b_c_A": [5.1, 4.923, 5.114], "angles_deg": [90.0, 89.8, 90.0], "volume_per_cation_site_A3": 32.1, "by_element": {"Mg": {"coordination": 5.0, "bond_A": 2.069, "bader_charge_e": 1.77}, "Hf": {"coordination": 6.6, "bond_A": 2.116, "bader_charge_e": 2.73}, "O": {"coordination": 3.4, "bond_A": 2.114, "bader_charge_e": -1.38}}, "mean_anion_shifts_from_fluorite_A": {"tetragonal_along_a": 0.239, "polar_along_c": -0.119, "antipolar_along_c": -0.095}, "mean_stress_in_the_plane_GPa": -9.4}, "gap_eV": {"r²SCAN+rVV10": 4.72, "HSE06": 5.84}}}, "with the layers changing roles": {"motion": "The spacer layers turn polar as the polar ones turn into spacers. Halfway is the Pbcn structure, or the tetragonal one where the antipolar shift vanishes.", "barrier_meV_per_formula_unit": {"r²SCAN+rVV10": 68.1, "r²SCAN": 70.0, "PBEsol": 62.4, "LDA": 57.5, "HSE06": 64.7}, "polarisation_uC_per_cm2": {"r²SCAN+rVV10": 49.2, "r²SCAN": 49.1, "PBEsol": 49.3, "LDA": 48.5}, "steepest_slope_as_a_field_there_and_back_MV_per_cm": {"r²SCAN+rVV10": [12.8, 7.1], "r²SCAN": [13.2, 7.6], "PBEsol": [12.1, 6.1], "LDA": [11.3, 3.7]}, "reversed_state's_energy_meV_per_formula_unit": {"r²SCAN+rVV10": 49.9, "r²SCAN": 49.1, "PBEsol": 48.1, "LDA": 50.2}, "antipolar_shift_near_halfway_A": {"r²SCAN+rVV10": 0.01, "r²SCAN": 0.0, "PBEsol": 0.01, "LDA": 0.01}, "r²SCAN+rVV10": {"anions'_mean_travel_against_the_cations_A": 0.501, "effective_charge_of_an_anion_over_that_travel_e": -2.04, "images": {"charge_switched_uC_per_cm2": [0.0, 4.2, 8.6, 13.6, 19.4, 25.4, 32.5, 39.9, 48.8, 57.3, 64.7, 71.6, 78.2, 84.0, 89.1, 93.9, 98.4], "energy_meV_per_formula_unit": [0.0, 3.8, 13.1, 26.1, 38.6, 46.6, 48.6, 45.6, 42.4, 46.3, 56.1, 64.7, 68.3, 66.0, 59.7, 53.1, 49.9], "largest_force_left_eV_per_A": 0.07}}, "top": {"r²SCAN+rVV10": {"a_b_c_A": [5.1, 4.923, 5.113], "angles_deg": [90.3, 89.9, 90.0], "volume_per_cation_site_A3": 32.09, "by_element": {"Mg": {"coordination": 5.2, "bond_A": 2.088, "bader_charge_e": 1.77}, "Hf": {"coordination": 6.5, "bond_A": 2.108, "bader_charge_e": 2.72}, "O": {"coordination": 3.4, "bond_A": 2.109, "bader_charge_e": -1.38}}, "mean_anion_shifts_from_fluorite_A": {"tetragonal_along_a": 0.258, "polar_along_c": -0.135, "antipolar_along_c": 0.115}, "mean_stress_in_the_plane_GPa": -10.4}, "gap_eV": {"r²SCAN+rVV10": 4.51, "HSE06": 5.64}}}, "across the cation planes": {"motion": "The threefold oxygens go on through a plane of cations, by the Pbcm structure. That moves charge the opposite way to the other two routes.", "barrier_meV_per_formula_unit": {"r²SCAN+rVV10": 150.3, "r²SCAN": 155.6, "PBEsol": 144.8, "LDA": 144.7, "HSE06": 163.7}, "polarisation_uC_per_cm2": {"r²SCAN+rVV10": 69.4, "r²SCAN": 69.7, "PBEsol": 69.0, "LDA": 70.2}, "steepest_slope_as_a_field_there_and_back_MV_per_cm": {"r²SCAN+rVV10": [25.5, 15.0], "r²SCAN": [27.2, 16.4], "PBEsol": [26.1, 15.7], "LDA": [27.4, 17.6]}, "reversed_state's_energy_meV_per_formula_unit": {"r²SCAN+rVV10": 18.1, "r²SCAN": 18.1, "PBEsol": 16.9, "LDA": 18.2}, "r²SCAN+rVV10": {"anions'_mean_travel_against_the_cations_A": 0.734, "effective_charge_of_an_anion_over_that_travel_e": -1.96, "images": {"charge_switched_uC_per_cm2": [0.0, 6.4, 15.1, 25.5, 40.1, 55.3, 79.0, 101.7, 119.5, 131.8, 138.7], "energy_meV_per_formula_unit": [0.0, 11.2, 53.2, 99.5, 138.5, 150.6, 136.3, 109.0, 63.8, 29.9, 18.1], "largest_force_left_eV_per_A": 0.06}}, "top": {"r²SCAN+rVV10": {"a_b_c_A": [5.1, 4.923, 5.104], "angles_deg": [88.8, 89.9, 90.0], "volume_per_cation_site_A3": 32.03, "by_element": {"Mg": {"coordination": 5.3, "bond_A": 2.033, "bader_charge_e": 1.76}, "Hf": {"coordination": 6.3, "bond_A": 2.106, "bader_charge_e": 2.71}, "O": {"coordination": 3.2, "bond_A": 2.095, "bader_charge_e": -1.37}}, "mean_anion_shifts_from_fluorite_A": {"tetragonal_along_a": 0.33, "polar_along_c": 0.544, "antipolar_along_c": 0.542}, "mean_stress_in_the_plane_GPa": -6.7}, "gap_eV": {"r²SCAN+rVV10": 3.72, "HSE06": 4.87}}}}, "easiest_uniform_route": {"r²SCAN+rVV10": "by the tetragonal structure", "r²SCAN": "by the tetragonal structure", "PBEsol": "by the tetragonal structure", "LDA": "by the tetragonal structure", "HSE06": "by the tetragonal structure"}, "lowest_free_path_found": {"search": "PET-MAD relaxed 14 paths, towards 3 reversed states. The one that was kept, by its r²SCAN+rVV10 top, began as the route by the tetragonal structure, taken as a moving front. It has 2 high summits in PET-MAD, of which r²SCAN+rVV10 refined 1.", "barrier_meV_per_formula_unit": {"r²SCAN+rVV10": 37.2, "r²SCAN": 39.1, "PBEsol": 33.8, "LDA": 29.5, "HSE06": 33.2}, "r²SCAN+rVV10": {"barrier_eV_per_cell": 1.19, "barrier_over_the_lowest_uniform_one": 0.78, "rows_of_oxygen_at_the_top": {"under a fifth of the way": 1, "on their way": 7, "over four fifths of the way": 0}}, "top": {"r²SCAN+rVV10": {"a_b_c_A": [5.1, 4.923, 5.112], "angles_deg": [90.5, 90.6, 90.0], "volume_per_cation_site_A3": 32.09, "by_element": {"Mg": {"coordination": 5.4, "bond_A": 2.085, "bader_charge_e": 1.77}, "Hf": {"coordination": 6.6, "bond_A": 2.115, "bader_charge_e": 2.73}, "O": {"coordination": 3.4, "bond_A": 2.114, "bader_charge_e": -1.38}}, "mean_anion_shifts_from_fluorite_A": {"tetragonal_along_a": 0.244, "polar_along_c": 0.114, "antipolar_along_c": 0.097}, "mean_stress_in_the_plane_GPa": -9.3}, "gap_eV": {"r²SCAN+rVV10": 4.75, "HSE06": 5.88}}}, "changes": {"from": "HfO2 with Mg on 6.25% of the cation sites and compensating vacancies on 3.12% of the O sites, as a (001) film at 0% biaxial strain", "the barrier to uniform reversal by the tetragonal structure, in meV per formula unit": {"r²SCAN+rVV10": -2.5, "r²SCAN": -1.5, "PBEsol": -3.9, "LDA": -6.1, "HSE06": -4.2, "methods_agree_on_the_sign": "too close to tell"}, "the barrier to uniform reversal with the layers changing roles, in meV per formula unit": {"r²SCAN+rVV10": 0.3, "r²SCAN": 2.6, "PBEsol": -1.2, "LDA": -6.3, "HSE06": -1.0, "methods_agree_on_the_sign": "no"}, "the barrier to uniform reversal across the cation planes, in meV per formula unit": {"r²SCAN+rVV10": -20.8, "r²SCAN": -24.4, "PBEsol": -23.5, "LDA": -23.0, "HSE06": -29.7, "methods_agree_on_the_sign": "yes"}, "the barrier on the lowest free path found, in meV per formula unit": {"r²SCAN+rVV10": -4.3, "r²SCAN": -2.9, "PBEsol": -4.9, "LDA": -4.0, "HSE06": -5.9, "methods_agree_on_the_sign": "yes"}, "the polarisation that reverses by the tetragonal structure, in μC/cm²": {"r²SCAN+rVV10": 4.4, "r²SCAN": 4.8, "PBEsol": 4.3, "LDA": 3.4, "methods_agree_on_the_sign": "yes"}, "the polarisation that reverses across the cation planes, in μC/cm²": {"r²SCAN+rVV10": 0.0, "r²SCAN": -0.3, "PBEsol": 0.1, "LDA": 1.0, "methods_agree_on_the_sign": "too close to tell"}}, "r²SCAN+rVV10_structure_at_the_top_by_the_tetragonal_structure": {"cell_A": [[10.2, 0.0, 0.0], [0.0, 9.846, 0.0], [0.037, -0.006, 10.228]], "fractional_positions": {"Mg": "0.9837 0.0347 0.0356; 0.2403 0.5065 0.2743", "Hf": "0.9881 0.0091 0.5343; 0.0128 0.2380 0.2800; 0.0152 0.2371 0.7846; 0.9916 0.5123 0.0225; 0.9982 0.4868 0.5115; 0.9963 0.7386 0.2836; 0.0245 0.7324 0.7528; 0.2588 0.0076 0.2795; 0.2598 0.0063 0.7843; 0.2405 0.2483 0.0353; 0.2463 0.2522 0.5241; 0.2613 0.4972 0.7753; 0.2510 0.7447 0.0062; 0.2511 0.7458 0.5063; 0.4875 0.0049 0.0284; 0.4909 0.9988 0.5268; 0.4993 0.2522 0.2794; 0.5040 0.2562 0.7711; 0.4869 0.5063 0.0347; 0.4956 0.5015 0.5158; 0.5055 0.7382 0.2796; 0.5162 0.7386 0.7729; 0.7536 0.0046 0.2708; 0.7402 0.0130 0.7669; 0.7381 0.2395 0.0222; 0.7381 0.2498 0.5194; 0.7536 0.4977 0.2639; 0.7656 0.5045 0.7693; 0.7442 0.7468 0.0323; 0.7548 0.7518 0.5260", "O": "0.1335 0.1119 0.1592; 0.1115 0.1094 0.4088; 0.1379 0.1086 0.6576; 0.1103 0.1151 0.9112; 0.0811 0.3636 0.1235; 0.1479 0.3625 0.3850; 0.0915 0.3545 0.6296; 0.1704 0.3511 0.8753; 0.1250 0.6561 0.1345; 0.1042 0.6177 0.3976; 0.1552 0.6126 0.6424; 0.1186 0.6072 0.8883; 0.1557 0.8522 0.3439; 0.0924 0.8497 0.6004; 0.1365 0.8626 0.8757; 0.3880 0.1361 0.1560; 0.3589 0.1231 0.4088; 0.3920 0.1253 0.6582; 0.3566 0.1321 0.9091; 0.3393 0.3964 0.1415; 0.3978 0.3652 0.4072; 0.3497 0.3756 0.6462; 0.4158 0.3869 0.8912; 0.3927 0.6580 0.1301; 0.3617 0.6215 0.3846; 0.4027 0.6347 0.6370; 0.3662 0.6306 0.8861; 0.3123 0.9055 0.1116; 0.4005 0.8782 0.3819; 0.3385 0.8856 0.6278; 0.4090 0.8801 0.8803; 0.6347 0.1117 0.1411; 0.6057 0.1161 0.3899; 0.6357 0.1230 0.6384; 0.5985 0.1138 0.8924; 0.5906 0.3603 0.1310; 0.6492 0.3662 0.3781; 0.5940 0.3698 0.6291; 0.6757 0.3477 0.8609; 0.6345 0.6168 0.1451; 0.6132 0.6158 0.3937; 0.6523 0.6256 0.6440; 0.6173 0.6086 0.8946; 0.5950 0.8672 0.1432; 0.6526 0.8679 0.3948; 0.6014 0.8756 0.6471; 0.6737 0.8658 0.8902; 0.8756 0.1524 0.1574; 0.8592 0.1308 0.4024; 0.8836 0.1393 0.6522; 0.8581 0.1162 0.8991; 0.8255 0.4081 0.0914; 0.9023 0.3890 0.3554; 0.8362 0.3965 0.6060; 0.9254 0.4062 0.8561; 0.8831 0.6327 0.1517; 0.8546 0.6310 0.3948; 0.9031 0.6261 0.6383; 0.8709 0.6639 0.8924; 0.8678 0.8889 0.1203; 0.9005 0.8859 0.3884; 0.8564 0.8802 0.6588"}}, "run_times": ["tighter r²SCAN+rVV10 relaxations of the phases in our DFT code, 6 runs (94 atoms): 53 to 91 s each on 8 vCPUs (AMD EPYC, AMD EPYC 9755).", "one route's r²SCAN+rVV10 relaxations and elastic bands in our DFT code, with starts and steps from PET-MAD, 4 runs (94 atoms): 679 to 2,079 s each on 8 vCPUs (AMD EPYC 9755).", "a search for paths with PET-MAD, and its r²SCAN+rVV10 saddles in our DFT code, 2 runs (94 atoms): 1,353 to 1,865 s each on 16 vCPUs (AMD EPYC 9755, Intel Xeon Platinum 8488C).", "r²SCAN+rVV10 single points in our DFT code, with a search for lower electronic states and Bader charges (94 atoms): 2,953 s on 8 vCPUs (AMD EPYC 9755).", "the phases, bands and saddle relaxed again in r²SCAN, in our DFT code, with steps from PET-MAD (94 atoms): 2,428 s on 8 vCPUs (AMD EPYC 9755).", "tighter r²SCAN relaxations of the phases in our DFT code (94 atoms): 386 s on 8 vCPUs (AMD EPYC 9755).", "r²SCAN single points in our DFT code, with a search for lower electronic states (94 atoms): 998 s on 8 vCPUs (AMD EPYC 9755).", "the phases, bands and saddle relaxed again in PBEsol, in our DFT code, with steps from PET-MAD (94 atoms): 1,970 s on 8 vCPUs (AMD EPYC 9755).", "tighter PBEsol relaxations of the phases in our DFT code (94 atoms): 308 s on 8 vCPUs (AMD EPYC 9755).", "PBEsol single points in our DFT code, with a search for lower electronic states (94 atoms): 294 s on 8 vCPUs (AMD EPYC 9755).", "the phases, bands and saddle relaxed again in LDA, in our DFT code, with steps from PET-MAD (94 atoms): 4,836 s on 8 vCPUs (AMD EPYC 9755).", "tighter LDA relaxations of the phases in our DFT code (94 atoms): 253 s on 8 vCPUs (AMD EPYC 9755).", "LDA single points in our DFT code, with a search for lower electronic states (94 atoms): 382 s on 8 vCPUs (AMD EPYC 9755).", "HSE06 single points in our DFT code, with a search for lower electronic states (94 atoms): 78 s on one H100.", "r²SCAN+rVV10 single points in our DFT code, with a search for lower electronic states and Berry phases (94 atoms): 3,093 s on 8 vCPUs (AMD EPYC 9755).", "r²SCAN single points in our DFT code, with a search for lower electronic states and Berry phases (94 atoms): 2,903 s on 8 vCPUs (AMD EPYC 9755).", "PBEsol single points in our DFT code, with a search for lower electronic states and Berry phases (94 atoms): 927 s on 8 vCPUs (AMD EPYC 9755).", "LDA single points in our DFT code, with a search for lower electronic states and Berry phases (94 atoms): 889 s on 8 vCPUs (AMD EPYC 9755)."]}